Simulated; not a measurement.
{"formula": "Ba2WO3F4", "space_group": "Cc", "property": "lattice thermal conductivity", "of": {"temperature_K": 600}, "method": {"name": "the phonons' Boltzmann equation with three-phonon, four-phonon and isotope scattering, and wave-like tunnelling between branches, on forces from r²SCAN", "program": "The DFT code, phono3py 4.13 and FourPhonon 1.3, with our own scripts for the force constants", "known_error": "In our tests near 300 K, some in PBEsol, crystals that were too anharmonic for this method or had imaginary modes came out at 0.3 to 4 times the measured value."}, "notes": ["The crystal is taken as perfectly ordered, and any mixing of its elements on one kind of site, as in a solid solution, would usually lower the conductivity, and greatly if their masses differ widely.", "An element's sites are numbered in the order in which the structure lists them.", "Wavevectors q are in the reciprocal axes of the conventional cell.", "The values leave out spin–orbit coupling.", "The remaining notes are on the crystal's structure and ground state.", "In a wide-gap oxide of Ti, V, Nb, Ta, Mo or W, the gap in r²SCAN is typically 0 to 15% below the measured edge of absorption, by our tests.", "With spin–orbit coupling a gap in r²SCAN is usually too narrow, so it needn't be nearer the real one than the gap without."], "caution": "Some of these results are doubtful; see the notes after them.", "values": {"conductivity_W_per_m_K": null}, "structure": {"cell": {"a": 11.481, "b": 9.438, "c": 7.186, "beta": 126.06}, "sites": [["Ba", "4a", 0, 0.1181, 0], ["Ba", "4a", 0.2076, 0.3246, 0.6716], ["W", "4a", 0.3827, 0.031, 0.5483], ["O", "4a", 0.0583, 0.4077, 0.1783], ["O", "4a", 0.2833, 0.1835, 0.3929], ["O", "4a", 0.3674, 0.0607, 0.7919], ["F", "4a", 0.0022, 0.1507, 0.3785], ["F", "4a", 0.1886, 0.0834, 0.893], ["F", "4a", 0.32, 0.4628, 0.0567], ["F", "4a", 0.4619, 0.1664, 0.1905]], "relaxed_in": "r²SCAN", "starting_structure": "a calculated one from the Materials Project"}, "ground_state": {"method": "r²SCAN", "program": "dft", "energy_above_hull_meV_per_atom": 0, "magnetic_order": "none"}, "notes_on_the_results": {"notes": ["The conductivity isn't settled, since at 600 K the calculated widths of its phonons are on average 10.1% of their frequencies, and we trust this perturbation theory only up to 8%. The fitted force constants give no imaginary phonon.", "The solution itself came to 0.93 W/(m K), as a mean over directions. That and the figures below may be far off, and count as no values. In our tests, crystals that were too anharmonic mostly came out at 0.4 to 0.9 times their measured conductivities, but CuI at 4 times. The force constants were fitted to the forces in 142 randomly displaced supercells, with Born charges found by perturbation theory with r²SCAN.", "By direction, the solution came to 0.94 W/(m K) along a, 0.71 along b and 1.34 along c, and its principal values are 0.71, 0.73 and 1.34. The lowest lies along b.", "The heat capacity is 2.49 MJ/(m³ K). In displacements as large as classical thermal motion's, the cubic forces are 24% of the harmonic ones. The strongest bonds set that figure, which says little of a loosely held atom. Over all the modes, most of which carry little heat, the phonons' widths are on average 10.1% of their frequencies. Four-phonon collisions make 20% of the scattering of those that carry the heat.", "Half of the heat is carried by phonons below 44 cm⁻¹, and nine tenths below 735, in a spectrum that reaches 974 and whose widest gap runs from 469 to 652. Half is carried by free paths of over 3.7 nm, in modes that hold 1.0% of the heat capacity. Half is carried by phonons that are faster than 2.1 km/s, and half by those that live longer than 1.9 ps. These medians follow whichever modes still carry the heat, so more scattering can raise them.", "By frequency, in steps of 100 cm⁻¹ from zero, the shares of the heat are 70, 5, 4, 3, 1, 0, 4 and 9%, with 4% above 800. By branch, counted from the lowest at each wavevector, the first 6 carry 19, 25, 21, 1, 1 and 1%, and the other 54 together 33%.", "These are the 8 modes with the largest shares of the heat on this mesh of 350 wavevectors, each with its number of equivalent wavevectors, its frequency, speed and lifetime, and their joint share: branch 3 at q = (1/5, 0, −1/7), ×2, 33 cm⁻¹, 4.4 km/s, 6.1 ps, 3.3%; branch 3 at q = (0, 1/5, 0), ×2, 28 cm⁻¹, 3.7 km/s, 7.0 ps, 2.9%; branch 3 at q = (1/5, 0, 0), ×2, 26 cm⁻¹, 3.4 km/s, 6.3 ps, 2.1%; branch 2 at q = (1/5, 1/5, −1/7), ×4, 24 cm⁻¹, 2.3 km/s, 7.9 ps, 2.1%; branch 3 at q = (0, 0, 1/7), ×2, 36 cm⁻¹, 4.3 km/s, 3.9 ps, 2.0%; branch 3 at q = (1/5, 1/5, 0), ×4, 40 cm⁻¹, 3.6 km/s, 3.1 ps, 2.0%; branch 3 at q = (1/5, 1/5, −1/7), ×4, 41 cm⁻¹, 3.8 km/s, 2.8 ps, 2.0%; branch 3 at q = (0, 1/5, 1/7), ×4, 44 cm⁻¹, 3.8 km/s, 2.5 ps, 1.7%. The modes nearest Γ also stand for the longer waves that the mesh misses, so their shares, and those of the lowest frequencies, depend on the mesh. The four-phonon rates are sampled at random, so the lifetime and share of a mode that is scattered mostly that way can be far off.", "It would be 15% higher without four-phonon scattering, the same with one isotope of each element, and 1% lower by relaxation times, which treat every collision as resisting the flow. Tunnelling between modes gives 48% of it, or 0.45 W/(m K), which is left out of the shares of the heat above. Our own correction for the longest sound waves, which phono3py's mesh samples poorly, gives 7% of the conductivity. In grains of 100 nm, whose walls scatter every phonon, it is 0.89 W/(m K), or 96% as much. Of the heat in those grains, tunnelling aside, half is carried below 46 cm⁻¹ and nine tenths below 743, and the lowest three branches carry 62%. With the bulk crystal's tunnelling, the conductivity within such a grain is 0.90 W/(m K) along a, 0.67 along b and 1.29 along c. Tunnelling isn't calculated again for the mean values without four-phonon scattering, with one isotope of each element and in grains, but is held at 0.45 W/(m K).", "By the fitted force constants, the lowest optical mode at Γ is 60 cm⁻¹, with 48% of its kinetic energy on Ba (39% on Ba2), 32% on W and 15% on F; and the lowest mode of the waves that double the cell, at q = (1/2, 1/2, 0), is 35 cm⁻¹, with 43% of its kinetic energy on W and 38% on Ba (19% on Ba1 and 19% on Ba2). Under 40 cm⁻¹ the fit can be off by tens of cm⁻¹, and can hide a weak instability.", "At 600 K its phonons are strongly damped. Heat then also shifts their frequencies, which is left out, and can change the value by a third or more.", "A separate calculation of its harmonic spectrum, by frozen waves, found no imaginary mode at its own wavevectors."]}, "run_times": {"this_property": ["Drawing of randomly displaced supercells: 4 s on 4 vCPUs (AMD EPYC).", "r²SCAN single point, 82 runs: from 10 s (100 atoms, 2 k-points) to 38 s (100 atoms, 2×2×2 k-mesh) on 16 vCPUs (AMD EPYC), summing to 21 min.", "r²SCAN single point, 64 runs: from 16 s (60 atoms, 2 k-points) to 38 s (80 atoms, 2 k-points) on 4 vCPUs (AMD EPYC), summing to 28 min.", "r²SCAN DFPT permittivity and Born charges with their ground state (20 atoms, 32 k-points, further k-points of its own for the field's response): 19 s on 16 vCPUs (AMD EPYC).", "phono3py and FourPhonon, phonon Boltzmann transport with three-phonon scattering and randomly sampled four-phonon processes, after a fit of force constants to given forces (20 atoms, 350 three-phonon q-points): 13 min on 16 vCPUs (AMD EPYC).", "Together these used 11 vCPU-hours."]}}